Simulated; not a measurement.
{"material": "amorphous SiO₂/largely crystalline HfO₂ with an oxide layer of 75% Ho and 25% Ti", "family": "dipole layers between amorphous silica and largely crystalline hafnia", "design": {"dopant": "Ti", "codopant": "Ho", "share": 75}, "added_cations_1e14_per_cm2": {"Ho": 5.44, "Ti": 1.81}, "method": "Learned potentials made this structure. NEP89 quenched the two films, and PET-MAD relaxed them, and then, with every mass set to 25 u, melted the middle of the stack at 5000 K, held it at 3200 K for 4.5 ps, cooled it to 1400 K in 9 ps and then to 100 K, and relaxed it. r²SCAN in our DFT code at 500 eV (PAW, Γ point, dipole correction) then relaxed it for up to 12 steps, towards 0.12 eV/Å. Atoms tagged 0 stayed where the potentials put them, and those tagged 2 moved as one body. The undoped stacks' and crystalline oxides' values were calculated beforehand in our DFT code, with the same PAW files. A threshold shift is the vacuum step of a blank, which is the same stack with a layer of HfO₂, less this stack's. The learned potential is poor for open 4f shells, so it melted Y in place of Ho, and only the DFT relaxation tells the two apart. There Ho is trivalent, with its 4f electrons held in the core, so their levels are left out of the gap.", "check_against_measurements": "This method missed its check: for six elements, differences between mean shifts were 0.32 V off, where 0.25 was allowed and predicting no change gives 0.44. That supports a large change's direction, and not its size. The other quantities are unchecked. No measured shift was compared for Ho. Measured with Ti alone, in other stacks: about +0.25 V for 1 nm of its oxide (Maeng et al., Applied Physics Letters 96, 082905, 2010).", "limits": "There is no silicon channel, gate metal or fixed charge, and the layer was put at the interface by hand. The potentials have no explicit long-range electrostatics. PET-MAD's energies favour large dipoles more than r²SCAN's do, so it probably exaggerates differences between layers. The slab's free faces can set its gap. The melt's height is fixed by an assumed volume for each oxide, which the added thickness mostly repeats.", "note": "This is one small glass. Its step scatters from glass to glass by 0.6 to 1.2 V, depending on the layer, so only the mean of many is a prediction. A state's shares are as our DFT code divides it among the atoms, and another division would give other shares.", "caution": "Some of these results are doubtful; see the notes after them.", "zero_of_the_shifts": "The blank only adds HfO₂ to HfO₂, which should shift nothing, yet its vacuum step lies 0.26 ± 0.05 V from that of the stack with no layer, for an unknown cause. So the zero of these shifts is unsure by about that much, and those from the blank were mostly more negative than the measured ones. This layer's mean shift is negative from the blank and positive from the stack with no layer, so the calculation doesn't show which way it moves a threshold.", "threshold_shift_of_all_cells_V": {"mean": -0.199, "standard_error": 0.074, "cells": 127, "mean_from_the_stack_with_no_layer": 0.061}, "r2SCAN": {"vacuum_step_hafnia_less_silica_eV": -0.546, "slab_gap_eV": 3.06, "highest_filled_state_shares": {"O": 0.95, "Si": 0.0, "Hf": 0.05, "Ho": 0.0, "Ti": 0.0}, "lowest_empty_state_shares": {"O": 0.21, "Si": 0.01, "Hf": 0.0, "Ho": 0.01, "Ti": 0.76}, "threshold_shift_V": -0.998, "largest_force_left_eV_per_angstrom": 0.236, "dopants": {"Ho": {"effective_coordination_number": 4.78, "oxygen_bond_angstrom": 2.226, "share_of_its_oxygens_on_Si": 0.68, "share_of_its_oxygens_on_Hf": 0.32}, "Ti": {"effective_coordination_number": 3.68, "oxygen_bond_angstrom": 1.827, "share_of_its_oxygens_on_Si": 0.5, "share_of_its_oxygens_on_Hf": 0.12}}, "Si_O_Si_bridges": 39, "oxygens_on_one_Si": 18, "O_O_bonds": 0}, "structure_from_the_learned_potentials": {"cell_angstrom": [10.5, 10.5, 29.0], "elements": "O Si Si Si O O O Si O O O O O O O Si O O Si Si O O Si O O Si O O Si O Si O Si O Si O O O Si O O O O O Si Si O O O Si O O O O Si O O Si O O O O O Si O Si O Si Si Si O O O O O Hf O Hf O O Hf Hf Hf Hf Hf O O O Hf O O O O Hf O Hf O O O O O O O O O O O O O Hf O Hf Hf O Hf Hf O O O O Hf Hf O O O Hf O O Hf O Hf Hf Hf O O O Hf O O O O Hf O O Ho Ho O O O Ho Ho Ho O O Ti Ho O O Ti O O O O O O", "tags": "111010100110101011000100100011101000011111101111011010101000010100111010111121111111212121222221221212221222122122211111211122211122221122122121111111111111111111111", "positions_angstrom": [[9.085, 2.364, 12.45], [7.348, 9.343, 10.554], [2.09, 7.595, 11.518], [6.634, 8.382, 7.628], [4.713, 7.168, 13.122], [3.826, 2.789, 8.943], [8.821, 8.693, 10.37], [9.465, 2.589, 8.396], [0.504, 2.255, 7.932], [9.954, 10.432, 12.798], [2.202, 6.077, 11.032], [0.215, 10.23, 7.89], [6.156, 8.794, 11.554], [9.564, 5.928, 6.209], [7.748, 0.323, 11.139], [0.152, 10.073, 6.254], [9.838, 5.673, 13.937], [6.043, 5.725, 11.457], [8.408, 1.641, 5.959], [4.251, 2.934, 7.404], [5.741, 6.997, 7.63], [2.031, 5.15, 13.443], [5.97, 5.375, 7.551], [7.142, 5.053, 6.487], [2.994, 3.673, 11.336], [5.689, 0.572, 6.221], [8.088, 7.968, 7.085], [10.138, 7.206, 8.519], [9.445, 3.391, 11.27], [0.98, 8.367, 10.553], [6.554, 4.464, 10.563], [8.391, 1.663, 7.594], [4.035, 2.679, 10.556], [6.766, 9.087, 9.07], [2.854, 0.858, 6.267], [1.548, 0.157, 5.595], [4.211, 0.313, 5.551], [1.224, 0.883, 10.098], [10.028, 7.672, 10.077], [8.346, 0.64, 16.112], [4.835, 4.472, 13.604], [1.619, 10.138, 19.403], [3.908, 1.292, 11.371], [4.683, 4.481, 7.104], [8.646, 0.808, 12.42], [4.778, 8.661, 12.429], [6.959, 6.03, 13.85], [9.332, 2.459, 9.97], [3.076, 2.492, 6.342], [7.349, 1.502, 15.158], [9.729, 6.455, 11.091], [6.43, 4.784, 8.987], [1.588, 7.869, 13.024], [9.149, 4.119, 8.0], [5.538, 5.761, 13.011], [2.651, 0.53, 7.877], [8.105, 4.384, 11.192], [9.586, 7.378, 6.986], [9.504, 0.503, 5.561], [8.792, 3.213, 5.56], [6.974, 1.133, 5.371], [5.604, 3.187, 10.876], [6.045, 9.573, 6.716], [6.858, 6.7, 15.434], [5.433, 1.809, 7.258], [8.686, 4.574, 6.506], [3.3, 2.701, 15.178], [1.815, 1.97, 15.02], [1.876, 4.699, 11.902], [1.196, 0.878, 8.511], [10.04, 2.436, 17.862], [10.424, 8.464, 6.088], [8.475, 4.917, 19.765], [3.181, 2.103, 18.138], [6.568, 10.281, 17.847], [8.389, 6.332, 18.285], [10.18, 1.037, 21.814], [3.188, 3.707, 19.424], [6.642, 7.622, 17.991], [6.685, 5.092, 18.04], [4.965, 1.078, 18.433], [10.16, 3.757, 19.458], [10.221, 8.993, 19.472], [6.665, 8.982, 19.511], [6.68, 4.816, 23.203], [1.471, 4.917, 19.46], [4.932, 8.768, 23.567], [4.935, 2.419, 19.998], [4.932, 7.4, 22.097], [1.319, 2.419, 19.895], [3.176, 3.566, 21.617], [6.68, 6.284, 21.808], [10.184, 3.565, 21.62], [10.18, 4.814, 23.206], [3.178, 1.036, 21.812], [8.375, 1.022, 18.248], [4.927, 3.519, 23.567], [1.433, 8.765, 23.569], [4.872, 4.89, 19.765], [10.179, 6.284, 21.812], [0.135, 8.124, 15.22], [1.432, 3.518, 23.579], [1.429, 0.707, 23.629], [8.43, 0.711, 23.628], [5.763, 1.106, 15.372], [8.427, 5.963, 23.626], [6.687, 3.563, 21.62], [4.931, 0.709, 23.621], [4.944, 7.612, 19.918], [4.931, 2.15, 22.096], [6.688, 8.813, 21.614], [1.243, 1.161, 18.112], [1.43, 7.399, 22.094], [1.429, 5.961, 23.626], [8.431, 7.402, 22.095], [1.386, 6.393, 18.083], [1.624, 6.078, 15.956], [10.174, 7.563, 18.037], [7.055, 8.318, 15.262], [1.445, 7.656, 19.899], [10.18, 10.062, 23.2], [3.269, 8.934, 19.403], [3.187, 7.434, 17.99], [3.907, 9.974, 17.573], [3.182, 6.285, 21.812], [6.683, 10.065, 23.199], [10.182, 8.814, 21.613], [4.938, 10.192, 19.892], [6.692, 3.742, 19.526], [8.415, 7.65, 19.933], [1.43, 2.152, 22.103], [8.432, 2.154, 22.101], [3.179, 10.061, 23.198], [8.435, 3.519, 23.578], [5.319, 6.39, 15.957], [0.386, 4.069, 11.519], [3.179, 4.814, 23.204], [6.684, 1.036, 21.809], [8.367, 10.142, 19.722], [4.932, 5.962, 23.629], [8.434, 8.768, 23.57], [4.977, 6.249, 18.258], [3.18, 8.813, 21.612], [10.066, 5.058, 17.75], [9.489, 4.13, 15.754], [4.393, 1.639, 13.549], [8.159, 6.088, 16.159], [3.399, 8.636, 11.438], [6.651, 2.293, 18.078], [1.604, 10.482, 11.906], [9.044, 9.388, 14.762], [5.335, 9.471, 16.0], [8.648, 7.978, 13.064], [7.734, 3.033, 15.141], [8.704, 6.356, 12.658], [3.434, 4.856, 15.348], [1.552, 0.88, 16.169], [2.171, 1.188, 13.602], [0.849, 6.762, 14.418], [3.447, 4.871, 17.64], [0.67, 3.079, 15.005], [7.628, 0.672, 13.706], [4.615, 9.778, 13.594], [8.464, 2.38, 19.928], [10.102, 10.377, 17.982]]}, "structure_after_r2SCAN": {"cell_angstrom": [10.5, 10.5, 29.0], "elements": "O Si Si Si O O O Si O O O O O O O Si O O Si Si O O Si O O Si O O Si O Si O Si O Si O O O Si O O O O O Si Si O O O Si O O O O Si O O Si O O O O O Si O Si O Si Si Si O O O O O Hf O Hf O O Hf Hf Hf Hf Hf O O O Hf O O O O Hf O Hf O O O O O O O O O O O O O Hf O Hf Hf O Hf Hf O O O O Hf Hf O O O Hf O O Hf O Hf Hf Hf O O O Hf O O O O Hf O O Ho Ho O O O Ho Ho Ho O O Ti Ho O O Ti O O O O O O", "tags": "111010100110101011000100100011101000011111101111011010101000010100111010111121111111212121222221221212221222122122211111211122211122221122122121111111111111111111111", "positions_angstrom": [[8.911, 2.3, 12.441], [7.331, 9.289, 10.559], [2.116, 7.446, 11.396], [6.634, 8.382, 7.628], [4.69, 6.978, 13.128], [3.826, 2.789, 8.943], [8.887, 8.769, 10.419], [9.465, 2.589, 8.396], [0.504, 2.255, 7.932], [9.382, 10.382, 13.059], [2.103, 5.918, 10.895], [0.215, 10.23, 7.89], [6.218, 8.581, 11.543], [9.564, 5.928, 6.209], [7.566, 0.299, 11.114], [0.152, 10.073, 6.254], [9.792, 5.443, 13.784], [5.968, 5.655, 11.392], [8.408, 1.641, 5.959], [4.251, 2.934, 7.404], [5.741, 6.997, 7.63], [1.993, 4.998, 13.301], [5.97, 5.375, 7.551], [7.142, 5.053, 6.487], [2.961, 3.491, 11.278], [5.689, 0.572, 6.221], [8.088, 7.968, 7.085], [10.138, 7.206, 8.519], [9.368, 3.293, 11.263], [0.965, 8.266, 10.496], [6.542, 4.415, 10.532], [8.391, 1.663, 7.594], [4.102, 2.583, 10.528], [6.766, 9.087, 9.07], [2.854, 0.858, 6.267], [1.548, 0.157, 5.595], [4.211, 0.313, 5.551], [1.15, 0.755, 10.108], [9.986, 7.621, 10.063], [8.084, 0.376, 15.804], [4.774, 4.259, 13.46], [1.437, 9.56, 19.046], [4.116, 1.165, 11.243], [4.683, 4.481, 7.104], [8.186, 0.845, 12.524], [4.774, 8.395, 12.302], [6.93, 5.794, 13.739], [9.267, 2.379, 9.955], [3.076, 2.492, 6.342], [6.946, 1.362, 15.18], [9.616, 6.391, 11.008], [6.43, 4.784, 8.987], [1.551, 7.739, 12.876], [9.149, 4.119, 8.0], [5.483, 5.564, 12.948], [2.651, 0.53, 7.877], [8.08, 4.34, 11.161], [9.586, 7.378, 6.986], [9.504, 0.503, 5.561], [8.792, 3.213, 5.56], [6.974, 1.133, 5.371], [5.65, 3.123, 10.811], [6.045, 9.573, 6.716], [6.786, 6.38, 15.356], [5.433, 1.809, 7.258], [8.686, 4.574, 6.506], [3.063, 2.38, 14.809], [1.614, 1.595, 14.665], [1.843, 4.534, 11.767], [1.196, 0.878, 8.511], [9.952, 1.834, 17.608], [10.424, 8.464, 6.088], [8.373, 4.334, 19.516], [3.043, 1.569, 17.807], [6.454, 9.726, 17.548], [8.295, 5.77, 18.081], [10.067, 0.459, 21.508], [3.07, 3.142, 19.134], [6.568, 7.066, 17.749], [6.58, 4.558, 17.776], [4.847, 0.563, 18.074], [10.062, 3.175, 19.18], [10.092, 8.44, 19.146], [6.552, 8.458, 19.22], [6.567, 4.238, 22.896], [1.355, 4.341, 19.216], [4.818, 8.19, 23.261], [4.815, 1.856, 19.67], [4.818, 6.822, 21.79], [1.219, 1.825, 19.584], [3.062, 2.987, 21.31], [6.566, 5.705, 21.502], [10.07, 2.987, 21.313], [10.066, 4.236, 22.899], [3.064, 0.458, 21.505], [8.274, 0.505, 17.971], [4.814, 2.94, 23.261], [1.319, 8.186, 23.262], [4.752, 4.332, 19.484], [10.066, 5.706, 21.506], [0.192, 7.895, 15.099], [1.319, 2.939, 23.273], [1.316, 0.129, 23.323], [8.316, 0.133, 23.322], [5.421, 0.798, 15.515], [8.313, 5.384, 23.32], [6.574, 2.985, 21.313], [4.818, 0.131, 23.315], [4.835, 7.078, 19.626], [4.817, 1.572, 21.789], [6.574, 8.235, 21.307], [1.127, 0.602, 17.768], [1.316, 6.821, 21.788], [1.315, 5.383, 23.32], [8.317, 6.823, 21.788], [1.304, 5.836, 17.868], [1.504, 5.666, 15.749], [10.07, 6.986, 17.766], [6.994, 7.995, 15.193], [1.332, 7.096, 19.607], [10.067, 9.483, 22.893], [3.153, 8.409, 19.11], [3.088, 6.903, 17.729], [3.729, 9.447, 17.279], [3.068, 5.707, 21.506], [6.569, 9.486, 22.892], [10.069, 8.235, 21.306], [4.812, 9.658, 19.553], [6.574, 3.195, 19.239], [8.318, 7.105, 19.658], [1.316, 1.574, 21.797], [8.319, 1.576, 21.795], [3.066, 9.482, 22.892], [8.322, 2.941, 23.272], [5.231, 6.016, 15.764], [0.331, 3.924, 11.46], [3.066, 4.235, 22.897], [6.57, 0.457, 21.502], [8.286, 9.593, 19.415], [4.818, 5.383, 23.323], [8.32, 8.189, 23.263], [4.87, 5.723, 18.014], [3.066, 8.234, 21.305], [9.961, 4.478, 17.482], [9.356, 3.815, 15.448], [4.276, 1.196, 13.363], [8.114, 5.728, 15.974], [3.513, 8.283, 11.242], [6.558, 1.757, 17.794], [0.792, 10.194, 11.886], [8.982, 9.059, 14.922], [5.159, 9.047, 15.722], [8.662, 7.814, 13.092], [7.442, 2.865, 15.263], [8.63, 6.209, 12.599], [3.327, 4.485, 15.117], [1.387, 0.484, 15.807], [1.985, 0.756, 13.277], [0.826, 6.518, 14.269], [3.296, 4.365, 17.38], [0.425, 2.654, 14.619], [6.895, 0.959, 13.521], [4.572, 9.496, 13.473], [8.352, 1.809, 19.633], [9.919, 9.752, 17.504]]}, "notes_on_the_results": {"known_limit": "Where our DFT code holds a lanthanide's 4f shell in the core, it uses pslibrary's PAW files with an added f projector. That projector was set by agreement with VASP, so a repeat in VASP isn't wholly independent. "}, "run_times": ["melt and quench of 2 cells with the learned potential PET-MAD, 64 runs (165 atoms): 2,099 to 6,058 s each on 4 vCPUs (AMD EPYC, Intel Xeon).", "r²SCAN relaxation in our DFT code, 128 runs (165 atoms): 140 to 911 s each on 16 vCPUs (AMD EPYC, Intel Xeon).", "HSE06 single point in our DFT code, 4 runs (165 atoms): 481 to 736 s each on 16 vCPUs (AMD EPYC)."]}